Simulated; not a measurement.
{"formula": "Ba2Mg16Al", "space_group": "R3m", "property": "electron–phonon coupling and superconductivity", "method": {"name": "Harmonic phonons and their coupling to the electrons by linear response in r²SCAN, without spin–orbit coupling, and then the isotropic Eliashberg equations, with an assumed μ* of 0.13, the conventional value (arXiv:cond-mat/9604124), which we take at the phonons' root mean square energy", "program": "dft", "known_error": "In our tests on 39 superconductors it gave 0.3 to 5.5 times the measured transition temperature, and typically 1.3 times, on 20 its λ was typically 1.5 times the value inferred from experiment, and a few metals that hardly superconduct, or don't, got transitions of up to 12 K."}, "notes": ["The mesh of phonons stands for a supercell 13 Å wide. The electrons' smearing of 0.4 eV, with which the phonons were calculated, can hide a weak charge-density wave. For the sums over the Fermi surface, the phonons and their coupling were interpolated onto a much denser mesh.", "With an eighth of the points on the mesh for the Fermi surface, λ comes out within 1%. The full mesh's density of states is within 3% of the converged one. The phonons' own mesh wasn't refined. At q = (0, 0, 1.5) and q = (0.5, 0, 0.5) in the reciprocal axes of the cell that is given, where a distortion would double the primitive cell, the phonons are merely interpolated, so an instability there could be missed.", "A transition temperature of zero means that none was found down to 0.1 K."], "structure": {"cell": {"a": 10.536, "c": 15.479}, "sites": [["Ba", "3a", 0, 0, 0], ["Ba", "3a", 0, 0, 0.3295], ["Mg", "3a", 0, 0, 0.5765], ["Mg", "9b", 0.1673, 0.8327, 0.1532], ["Mg", "9b", 0.1647, 0.8353, 0.8439], ["Mg", "9b", 0.1685, 0.8315, 0.4989], ["Mg", "18c", 0.0001, 0.2901, 0.6657], ["Al", "3a", 0, 0, 0.7652]], "relaxed_in": "r²SCAN", "starting_structure": "a calculated one from the Alexandria database"}, "values": {"electron_phonon_coupling_lambda": 0.29, "lambda_by_the_element_that_moves": {"Ba": 0.04, "Mg": 0.22, "Al": 0.02}, "three_lowest_branches_share_of_lambda_percent": 10, "most_strongly_coupled_share_of_the_zone_that_gives_half_of_lambda_percent": 48, "superconducting_temperature_K": 0.0, "superconducting_temperature_at_other_mu_star_K": {"0.10": 0, "0.16": 0}, "superconducting_temperature_anisotropic_K": 0.0, "sommerfeld_coefficient_with_phonon_enhancement_mJ_per_K2_per_mol_of_formula_units": 25, "states_of_both_spins_at_fermi_level_per_eV_per_atom": 0.43, "plasma_energy_eV": 2.9, "root_mean_square_fermi_speed_1e6_m_per_s": 0.44, "coupling_weighted_logarithmic_mean_phonon_energy_meV": 16, "coupling_weighted_root_mean_square_phonon_energy_meV": 20, "lambda_times_mean_square_phonon_energy_meV2": 110, "phonon_energy_below_which_half_of_lambda_lies_meV": 17, "highest_phonon_energy_meV": 39}, "ground_state": {"method": "r²SCAN", "program": "dft", "energy_above_hull_meV_per_atom": 14, "magnetic_order": "none"}, "run_times": {"this_property": ["r²SCAN single point (19 atoms, 3×3×3 k-mesh): 9 s on 4 vCPUs (AMD EPYC).", "r²SCAN single point (19 atoms, 200 k-points): 19 s on 16 vCPUs (Intel Xeon).", "r²SCAN relaxation (19 atoms, 108 k-points, 2 steps): 6 s on 16 vCPUs (AMD EPYC).", "r²SCAN DFPT electron–phonon coupling with its ground state, Boltzmann resistivity and Eliashberg equations (19 atoms, 108 k-points, 4-point q-mesh, 864-point fine k- and q-mesh): 92 min on 60 vCPUs (Intel Xeon).", "Together these used 93 vCPU-hours."]}}